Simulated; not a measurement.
{"fragment": "SiF", "formula": "SiF", "face": "Ru(0001)", "about": "Part of a network of reactions for the thermal atomic layer deposition of Ru on itself. The slab was cut from the crystal at rev-vdW-DF2's lattice (a = 2.711, c = 4.276 Å), and is 6.4 Å thick, with its lowest 50% of atoms held. In rev-vdW-DF2's tests of this slab with Cl, CO and an adatom, a finer k-mesh than the energies' moved an energy of adsorption by up to 0.01 eV (0.5%), a wider cell (where the site was the same) by 0.01 eV (0.6%), and more held layers by 0.07 eV (3.3%), where the percentages are of those energies' mean size.", "method": "Plane-wave PAW DFT. rev-vdW-DF2 made the structures and vibrations, from starts that learned potentials proposed, and r²SCAN+rVV10, optB88-vdW and RPBE are single points on those structures. optB88-vdW is close kin to rev-vdW-DF2, so their agreement shows little, and RPBE has no dispersion, so it binds large fragments too weakly. A star marks what is adsorbed. Each fragment is alone in its cell on a clean face, where a film that grows is crowded and rough. Energies are electronic, with no zero-point energy unless they say so. The slab is Ru64, with its lowest 32 atoms held, in a cell of 1.02 nm² by 22.5 Å, with a dipole correction. Its k-mesh is 2×2 shifted for structures and 3×3 shifted for energies, which are extrapolated from a Gaussian smearing of 0.2 eV. Each energy had a search for lower electronic states. rev-vdW-DF2's also tested for a magnet, and the other methods have spin only where it found one. Free molecules and solids were relaxed in rev-vdW-DF2 too, in cells and meshes of their own, and each method has one cutoff for them and the slab. Atoms count as bonded within 1.22 times the sum of their covalent radii plus 0.1 Å, and hollows of different stacking aren't told apart. Wavenumbers are with the slab held still, so by the reduced mass the stretch of a bond to one of its atoms is too low, by up to about half where that atom is much the lighter.", "search": "The learned potential PET-MAD relaxed 40 starts, which were made by docking it at random sites. It then tried 16 changes to the lowest. Another learned potential relaxed 48 more starts. DFT relaxed 2 of the proposed structures.", "known_errors": ["Against 9 binding energies of H, O and small molecules on Ru, Rh and Ir, derived from measurements, the mean absolute error was 0.33 eV (29% of the mean size) in rev-vdW-DF2, 0.49 (43%) in r²SCAN+rVV10, 0.33 (29%) in optB88-vdW and 0.29 (25%) in RPBE. In rev-vdW-DF2, all of them were too strong. RPBE's error is mostly that of NH₃ and two alkanes, which it binds too weakly or not at all. In rev-vdW-DF2, 7 differences between them of over 0.2 eV (0.61 on average) were 25% off, and 100% had the right sign. So rev-vdW-DF2 missed our pass mark (0.2 eV and 25%, with differences under 50% off and 85% right in sign). Trends between faces are barely tested. No measured case had a halogen, a precursor or a large ligand, or was on Mo or a compound.", "A random 75 early fragments were searched again, about three times as hard and from another seed. In rev-vdW-DF2 that found a state over 0.1 eV lower (3% of a mean formation energy) in 6 of them, by at most 0.8 eV. The larger ones among them had had about 50 to 65 starts on PET-MAD, where later ones have 112."], "formation_energy_eV": {"reaction": "HF(g) + SiH4(g) → SiF* + 2.5 H2(g)", "rev-vdW-DF2": -2.9, "r²SCAN+rVV10": -3.09, "optB88-vdW": -2.83, "RPBE": -2.37, "range": "0.72 eV, 26% of their mean size (0.26 eV without RPBE)", "signs": "agree"}, "in_rev-vdW-DF2": {"bonded": "Si to 3 Ru", "bonds_to_the_slab_Å": {"Si2–Ru(s)": [2.36, 2.36, 2.36]}, "own_bonds_Å": {"F1–Si2": 1.6}, "bader_charge_e": 0.4, "bader_charges_e": {"F1": -0.85, "Si2": 1.26}, "work_function_eV": {"clean": 5.3, "with_it": 5.53}, "d_band_centre_of_the_bonded_atoms_when_clean_eV": -1.46, "largest_move_of_a_slab_atom_Å": 0.1, "wavenumbers_cm-1": "97 98 205 206 277 873", "poses_and_their_eV_above_it_on_the_structures_mesh": [["Si to 3 Ru", 0.0], ["Si to 3 Ru", 0.15]], "structure_Å": "F1 0.00 0.00 3.33; Si2 0.00 0.00 1.73; Ru(s) -1.44 -0.83 0.05; Ru(s) 1.43 -0.83 0.04; Ru(s) 0.00 1.65 0.05"}, "run_times": ["a search for a fragment's poses with the learned potential PET-MAD (66 atoms): 111 s on 16 vCPUs (Intel Xeon).", "relaxations with a learned potential, and not DFT (66 atoms): 6 s on one shared H100.", "rev-vdW-DF2 relaxation of a slab, 3 runs (64 to 66 atoms): 29 to 55 s each on 16 vCPUs (AMD EPYC, Intel Xeon).", "rev-vdW-DF2 single point on a slab, with a search for lower electronic states, 3 runs (64 to 66 atoms): 16 to 377 s each on 16 vCPUs (AMD EPYC).", "r²SCAN+rVV10 single point on a slab, with a search for lower electronic states, 2 runs (64 to 66 atoms): 102 to 130 s each on 16 vCPUs (AMD EPYC).", "optB88-vdW single point on a slab, with a search for lower electronic states, 2 runs (64 to 66 atoms): 32 to 214 s each on 16 vCPUs (AMD EPYC, Intel Xeon).", "RPBE single point on a slab, with a search for lower electronic states, 2 runs (64 to 66 atoms): 24 to 32 s each on 16 vCPUs (AMD EPYC).", "rev-vdW-DF2 force constants of an adsorbate by finite differences in the DFT code (66 atoms): 543 s on 16 vCPUs (Intel Xeon)."]}